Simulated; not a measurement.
{"material": "Ag₃Sn on Ge(110)", "family": "metallic compounds on silicon and germanium", "design": {"semiconductor": "Ge", "face": "(110)", "contact": "Ag3Sn"}, "name": "Ag₃Sn on Ge(110)", "semiconductor": "Ge", "semiconductor_face": "(110)", "contact": "Ag3Sn", "contact_structure": "relaxed from COD 9011118", "contact_space_group": "Pmmn", "spin": "none, so any magnetic order is left out", "terminating_element": null, "segregated_element": null, "method": "Periodic cells of alternating semiconductor and contact, each with two interfaces and its own orientation of the contact, which takes the strain. The learned potential PET-MAD chose each cell's endings and arrangement. Our DFT code then relaxed all but the semiconductor's middle in r²SCAN (PAW, 480 eV). A barrier joins r²SCAN's Fermi level to the bulk's HSE06 band edges through the electrostatic potential in that middle, with spin–orbit coupling in the valence edge. It and the interface energy are means of the cell's two interfaces. The interface energy is against the bulk semiconductor and the strained contact, whose strain energy is the learned potential's, at the chemical potentials given, which are in the middle of any range that is left free, and against the pure element for any added atoms. That with no reservoir has each cell at the potentials that favour it least, of those that the two crystals allow. A relaxation has settled once its forces are under 0.12 eV/Å and the next step promises under 0.03 eV, or once they are under 0.35 eV/Å and two steps have gained under 0.03 eV.", "check_against_measurements": {"summary": "This method failed its comparison with measurements on such contacts. Against published barriers of 12 compound contacts on Si and Ge, half of them sputtered nitrides and most with one reading, it was 0.30 eV off (root mean square). The difference between two contacts was 0.36 eV off, which is worse than the 0.26 eV of predicting none, and had the right sign in only 7 of 18 pairs that differ by 0.2 eV or more. Three of the nitrides, including the worst miss, had an amorphous layer at the interface, which the calculation lacks, but it fails without them too. SiGe and interface energies are unchecked. So these values are this method's, and aren't known to be a real contact's.", "properties": {}}, "known_limit": "In the comparison with measurements, six of the seven contacts on Ge whose electron barriers were calculated under 0.35 eV measure 0.49 to 0.60 eV. So a low calculated electron barrier on Ge, or a high one for holes, is probably not a real contact's.", "notes": ["every interface is clean and at 0 K; the search lets the outer 3 to 4 Å of each crystal mix, which for a reactive metal can take up most or all of the contact, as that may be only 11 Å thick", "the search is short and can miss the lowest arrangement, and the barriers have no image lowering or band bending", "the k-mesh is shifted to leave out the zone's centre, so states at a band's very edge aren't sampled; a negative barrier means that the Fermi level lies in the band, and its size is rough", "VASP supplied the band edges' small steps from the k-mesh to the true extrema, and the spin–orbit shift"], "caution": "Some of these results are doubtful; see the notes after them.", "electron_barrier_eV": 0.64, "hole_barrier_eV": 0.02, "hse06_band_gap_eV": 0.65, "interface_energy_J_per_m2": 0.76, "interface_energy_with_no_reservoir_J_per_m2": 0.77, "values_are": "means over the cells", "cells_without_a_result": 0, "barrier_standard_error_eV": 0.08, "barrier_standard_error_is": "from the 0.14 eV by which such a contact's cells usually scatter", "chemical_potentials_against_the_elements_eV": {"Ge": 0.0, "Ag": -0.01, "Sn": -0.03}, "cells": [{"contact_face": "(100)", "contact_strains_percent": [2.7, -5.8], "area_angstrom2": 91.1, "formula": "Ag61Ge112Sn21", "electron_barrier_eV": 0.63, "hole_barrier_eV": 0.02, "interface_energy_J_per_m2": 0.73, "k_mesh": [6, 2, 1], "largest_force_eV_per_angstrom": 0.051, "relaxation_settled": true, "thickest_mixed_layer_angstrom": 0.0, "contact_atoms": 82, "contact_atoms_over_3.6_angstrom_from_the_semiconductors": 60, "structure_from_the_learned_potential": {"lattice_angstrom": [[0.0, 5.676, 0.0], [-16.053, 0.0, 0.0], [0.154, 1.84, 45.536]], "species": ["Ag", "Sn", "Ag", "Ag", "Sn", "Ag", "Sn", "Ag", "Ag", "Ag", "Ag", "Ag", "Ag", "Ag", "Ag", "Ag", "Ag", "Ag", "Ag", "Sn", "Sn", "Sn", "Ge", "Ge", "Ge", "Ge", "Ge", "Ge", "Ge", "Ge", "Ge", "Ge", "Ge", "Ge", "Ge", "Ge", "Ge", "Ge", "Ge", "Ge", "Ge", "Ge", "Ge", "Ge", "Ge", "Ge", "Ge", "Ge", "Ge", "Ge", "Ge", "Ge", "Ge", "Ge", "Ge", "Ge", "Ge", "Ge", "Ge", "Ge", "Ge", "Ge", "Ge", "Ge", "Ge", "Ge", "Ge", "Ge", "Ge", "Ge", "Ge", "Ge", "Ge", "Ge", "Ge", "Ge", "Ge", "Ge", "Ge", "Ge", "Ge", "Ge", "Ge", "Ge", "Ge", "Ge", "Ge", "Ge", "Ge", "Ge", "Ge", "Ge", "Ge", "Ge", "Ge", "Ge", "Ge", "Ge", "Ge", "Ge", "Ge", "Ge", "Ge", "Ge", "Ge", "Ge", "Ge", "Ge", "Ge", "Ge", "Ge", "Ge", "Ge", "Ge", "Ge", "Ge", "Ge", "Ge", "Ge", "Ge", "Ge", "Ge", "Ge", "Ge", "Ge", "Ge", "Ge", "Ge", "Ge", "Ge", "Ge", "Ge", "Ge", "Ge", "Ag", "Ag", "Sn", "Sn", "Ag", "Sn", "Ag", "Ag", "Ag", "Ag", "Ag", "Ag", "Ag", "Ag", "Sn", "Ag", "Ag", "Ag", "Ag", "Ag", "Ag", "Ag", "Sn", "Sn", "Ag", "Ag", "Ag", "Ag", "Ag", "Ag", "Ag", "Ag", "Ag", "Sn", "Sn", "Sn", "Ag", "Ag", "Ag", "Ag", "Ag", "Ag", "Ag", "Ag", "Ag", "Sn", "Sn", "Sn", "Ag", "Ag", "Ag", "Ag", "Ag", "Ag", "Ag", "Ag", "Ag", "Sn", "Sn", "Sn"], "cartesian_positions_angstrom": [[-9.108, 1.78, -16.934], [-6.29, 3.251, -16.906], [-3.643, 4.888, -16.834], [-14.424, 1.698, -16.784], [-11.821, 3.164, -16.682], [-6.287, 0.407, -16.796], [-1.069, 3.472, -16.62], [-9.009, 4.639, -16.746], [-1.062, 0.646, -16.699], [-11.717, 0.344, -16.69], [-14.385, 4.568, -16.511], [-3.644, 2.045, -16.481], [-8.005, 2.999, -14.571], [-5.178, 4.491, -14.515], [-15.546, 2.629, -14.413], [-10.68, 4.535, -14.431], [-10.529, 1.671, -14.388], [-16.002, 5.482, -14.295], [-5.469, 1.617, -14.318], [-7.988, 0.193, -14.184], [-13.214, 0.598, -13.991], [-2.664, 0.721, -13.975], [-0.014, 4.125, -12.135], [-10.072, 2.88, -12.131], [-5.937, 2.926, -12.135], [-3.859, 4.398, -12.139], [-12.158, 4.339, -12.116], [-13.986, 2.678, -12.118], [-2.056, 2.707, -12.115], [-8.016, 4.288, -11.956], [-0.012, 5.608, -10.1], [-5.972, 1.478, -10.092], [-10.072, 1.453, -10.08], [-14.064, 1.375, -10.039], [-1.994, 1.414, -10.03], [-12.053, 5.66, -10.038], [-3.993, 5.689, -10.044], [-8.017, 0.094, -10.011], [-14.059, 2.823, -8.039], [-10.032, 2.839, -8.04], [-6.014, 2.843, -8.038], [-1.997, 2.835, -8.025], [0.0, 4.261, -8.036], [-4.009, 4.262, -8.036], [-8.022, 4.279, -8.038], [-12.044, 4.248, -8.028], [-14.047, 1.419, -6.02], [-10.033, 1.419, -6.02], [-6.02, 1.419, -6.02], [-2.007, 1.419, -6.02], [-12.04, 0.0, -6.02], [-8.027, 0.0, -6.02], [-4.013, 0.0, -6.02], [0.0, 0.0, -6.02], [-12.04, 4.257, -4.013], [-8.027, 4.257, -4.013], [-4.013, 4.257, -4.013], [0.0, 4.257, -4.013], [-10.033, 2.838, -4.013], [-6.02, 2.838, -4.013], [-2.007, 2.838, -4.013], [-14.047, 2.838, -4.013], [-10.033, 1.419, -2.007], [-6.02, 1.419, -2.007], [-2.007, 1.419, -2.007], [-14.047, 1.419, -2.007], [-8.027, 0.0, -2.007], [-4.013, 0.0, -2.007], [0.0, 0.0, -2.007], [-12.04, 0.0, -2.007], [-8.027, 4.257, 0.0], [-4.013, 4.257, 0.0], [0.0, 4.257, 0.0], [-12.04, 4.257, 0.0], [-6.02, 2.838, 0.0], [-2.007, 2.838, 0.0], [-14.047, 2.838, 0.0], [-10.033, 2.838, 0.0], [-6.02, 1.419, 2.007], [-2.007, 1.419, 2.007], [-14.047, 1.419, 2.007], [-10.033, 1.419, 2.007], [-4.013, 0.0, 2.007], [0.0, 0.0, 2.007], [-12.04, 0.0, 2.007], [-8.027, 0.0, 2.007], [-4.013, 4.257, 4.013], [0.0, 4.257, 4.013], [-12.04, 4.257, 4.013], [-8.027, 4.257, 4.013], [-2.007, 2.838, 4.013], [-14.047, 2.838, 4.013], [-10.033, 2.838, 4.013], [-6.02, 2.838, 4.013], [-2.007, 1.419, 6.02], [-14.047, 1.419, 6.02], [-10.033, 1.419, 6.02], [-6.02, 1.419, 6.02], [0.0, 0.0, 6.02], [-12.04, 0.0, 6.02], [-8.027, 0.0, 6.02], [-4.013, 0.0, 6.02], [-8.03, 4.248, 8.017], [-4.01, 4.259, 8.035], [-10.044, 2.836, 8.028], [-12.05, 4.262, 8.038], [-6.017, 2.834, 8.031], [-2.001, 2.833, 8.038], [-0.002, 4.266, 8.044], [-14.057, 2.832, 8.041], [-8.035, 5.671, 10.015], [-10.038, 1.418, 10.037], [-6.03, 1.415, 10.04], [-4.009, 5.681, 10.047], [-2.003, 1.42, 10.058], [-12.058, 5.679, 10.056], [-14.064, 1.42, 10.065], [-0.007, 5.645, 10.094], [-10.045, 2.881, 12.015], [-6.023, 2.878, 12.021], [-8.031, 4.3, 12.045], [-4.027, 4.256, 12.051], [-12.047, 4.256, 12.066], [-2.035, 2.802, 12.096], [-14.033, 2.796, 12.108], [-0.004, 4.193, 12.115], [-8.025, 0.244, 13.916], [-2.073, 1.245, 14.033], [-14.022, 1.257, 14.065], [-10.081, 1.601, 14.101], [-5.981, 1.616, 14.119], [-4.149, 5.546, 14.147], [-11.928, 5.556, 14.161], [-0.025, 5.489, 14.211], [-10.748, 3.588, 15.916], [-5.287, 3.662, 15.95], [-2.491, 2.399, 16.45], [-8.108, 4.828, 16.343], [-15.988, 3.926, 16.377], [-13.386, 2.432, 16.442], [-7.919, 2.074, 16.498], [-2.739, 5.152, 16.538], [-13.219, 5.197, 16.612], [-5.24, 0.889, 16.652], [-10.62, 0.824, 16.681], [-15.912, 1.029, 16.704], [-8.94, 3.579, 18.871], [-3.61, 3.728, 18.94], [-6.177, 5.108, 18.894], [-14.292, 3.765, 18.952], [-11.508, 2.267, 18.94], [-8.835, 0.772, 18.93], [-0.808, 2.394, 18.982], [-6.192, 2.303, 18.953], [-14.191, 0.931, 19.0], [-3.509, 0.924, 18.962], [-0.9, 5.203, 19.024], [-11.536, 5.068, 19.06], [-8.016, 5.073, 21.362], [-13.388, 5.166, 21.448], [-2.69, 5.154, 21.42], [-10.594, 3.677, 21.449], [-15.959, 3.761, 21.453], [-5.272, 3.713, 21.406], [-10.607, 0.834, 21.425], [-15.95, 0.922, 21.437], [-5.258, 0.871, 21.399], [-7.942, 2.239, 21.402], [-13.267, 2.334, 21.44], [-2.567, 2.32, 21.422], [-8.917, 3.682, 23.856], [-14.268, 3.727, 23.913], [-3.548, 3.741, 23.853], [-8.931, 0.851, 23.857], [-14.27, 0.894, 23.912], [-3.542, 0.907, 23.86], [-11.5, 2.261, 23.897], [-0.776, 2.325, 23.912], [-6.137, 2.292, 23.844], [-11.605, 5.111, 23.894], [-0.881, 5.175, 23.899], [-6.246, 5.129, 23.829], [-8.043, 5.098, 26.266], [-13.404, 5.125, 26.385], [-2.666, 5.16, 26.358], [-10.68, 3.688, 26.317], [-16.016, 3.812, 26.383], [-5.208, 3.688, 26.278], [-10.623, 0.826, 26.399], [-15.951, 0.946, 26.436], [-5.252, 0.852, 26.252], [-7.918, 2.251, 26.284], [-13.291, 2.269, 26.355], [-2.564, 2.342, 26.309]]}, "structure_relaxed_in_r2scan": {"lattice_angstrom": [[0.0, 5.676, 0.0], [-16.053, 0.0, 0.0], [0.202, 1.889, 45.624]], "species": ["Ag", "Sn", "Ag", "Ag", "Sn", "Ag", "Sn", "Ag", "Ag", "Ag", "Ag", "Ag", "Ag", "Ag", "Ag", "Ag", "Ag", "Ag", "Ag", "Sn", "Sn", "Sn", "Ge", "Ge", "Ge", "Ge", "Ge", "Ge", "Ge", "Ge", "Ge", "Ge", "Ge", "Ge", "Ge", "Ge", "Ge", "Ge", "Ge", "Ge", "Ge", "Ge", "Ge", "Ge", "Ge", "Ge", "Ge", "Ge", "Ge", "Ge", "Ge", "Ge", "Ge", "Ge", "Ge", "Ge", "Ge", "Ge", "Ge", "Ge", "Ge", "Ge", "Ge", "Ge", "Ge", "Ge", "Ge", "Ge", "Ge", "Ge", "Ge", "Ge", "Ge", "Ge", "Ge", "Ge", "Ge", "Ge", "Ge", "Ge", "Ge", "Ge", "Ge", "Ge", "Ge", "Ge", "Ge", "Ge", "Ge", "Ge", "Ge", "Ge", "Ge", "Ge", "Ge", "Ge", "Ge", "Ge", "Ge", "Ge", "Ge", "Ge", "Ge", "Ge", "Ge", "Ge", "Ge", "Ge", "Ge", "Ge", "Ge", "Ge", "Ge", "Ge", "Ge", "Ge", "Ge", "Ge", "Ge", "Ge", "Ge", "Ge", "Ge", "Ge", "Ge", "Ge", "Ge", "Ge", "Ge", "Ge", "Ge", "Ge", "Ge", "Ge", "Ag", "Ag", "Sn", "Sn", "Ag", "Sn", "Ag", "Ag", "Ag", "Ag", "Ag", "Ag", "Ag", "Ag", "Sn", "Ag", "Ag", "Ag", "Ag", "Ag", "Ag", "Ag", "Sn", "Sn", "Ag", "Ag", "Ag", "Ag", "Ag", "Ag", "Ag", "Ag", "Ag", "Sn", "Sn", "Sn", "Ag", "Ag", "Ag", "Ag", "Ag", "Ag", "Ag", "Ag", "Ag", "Sn", "Sn", "Sn", "Ag", "Ag", "Ag", "Ag", "Ag", "Ag", "Ag", "Ag", "Ag", "Sn", "Sn", "Sn"], "cartesian_positions_angstrom": [[-9.143, 1.77, -16.938], [-6.247, 3.261, -16.935], [-3.611, 4.822, -16.812], [-14.438, 1.713, -16.786], [-11.839, 3.163, -16.711], [-6.245, 0.417, -16.766], [-1.018, 3.398, -16.714], [-9.043, 4.631, -16.792], [-1.048, 0.572, -16.685], [-11.716, 0.34, -16.685], [-14.396, 4.583, -16.488], [-3.644, 1.995, -16.425], [-7.99, 2.997, -14.649], [-5.153, 4.449, -14.5], [-15.488, 2.707, -14.42], [-10.672, 4.496, -14.424], [-10.53, 1.642, -14.351], [-15.972, 5.557, -14.24], [-5.473, 1.574, -14.256], [-8.013, 0.186, -14.186], [-13.215, 0.636, -13.948], [-2.68, 0.706, -13.93], [-0.015, 4.132, -12.117], [-10.07, 2.884, -12.103], [-5.944, 2.932, -12.116], [-3.862, 4.412, -12.1], [-12.16, 4.342, -12.096], [-13.987, 2.688, -12.088], [-2.069, 2.715, -12.102], [-8.018, 4.304, -11.958], [-0.015, 5.606, -10.075], [-5.976, 1.483, -10.072], [-10.076, 1.453, -10.061], [-14.068, 1.373, -10.021], [-1.991, 1.42, -10.019], [-12.054, 5.664, -10.019], [-3.993, 5.702, -10.015], [-8.019, 0.094, -10.0], [-14.065, 2.828, -8.033], [-10.035, 2.85, -8.033], [-6.025, 2.854, -8.03], [-2.0, 2.84, -8.02], [-0.005, 4.25, -8.026], [-4.016, 4.253, -8.03], [-8.028, 4.279, -8.031], [-12.049, 4.239, -8.023], [-14.047, 1.419, -6.02], [-10.033, 1.419, -6.02], [-6.02, 1.419, -6.02], [-2.007, 1.419, -6.02], [-12.04, 0.0, -6.02], [-8.027, 0.0, -6.02], [-4.013, 0.0, -6.02], [0.0, 0.0, -6.02], [-12.04, 4.257, -4.013], [-8.027, 4.257, -4.013], [-4.013, 4.257, -4.013], [0.0, 4.257, -4.013], [-10.033, 2.838, -4.013], [-6.02, 2.838, -4.013], [-2.007, 2.838, -4.013], [-14.047, 2.838, -4.013], [-10.033, 1.419, -2.007], [-6.02, 1.419, -2.007], [-2.007, 1.419, -2.007], [-14.047, 1.419, -2.007], [-8.027, 0.0, -2.007], [-4.013, 0.0, -2.007], [0.0, 0.0, -2.007], [-12.04, 0.0, -2.007], [-8.027, 4.257, 0.0], [-4.013, 4.257, 0.0], [0.0, 4.257, 0.0], [-12.04, 4.257, 0.0], [-6.02, 2.838, 0.0], [-2.007, 2.838, 0.0], [-14.047, 2.838, 0.0], [-10.033, 2.838, 0.0], [-6.02, 1.419, 2.007], [-2.007, 1.419, 2.007], [-14.047, 1.419, 2.007], [-10.033, 1.419, 2.007], [-4.013, 0.0, 2.007], [0.0, 0.0, 2.007], [-12.04, 0.0, 2.007], [-8.027, 0.0, 2.007], [-4.013, 4.257, 4.013], [0.0, 4.257, 4.013], [-12.04, 4.257, 4.013], [-8.027, 4.257, 4.013], [-2.007, 2.838, 4.013], [-14.047, 2.838, 4.013], [-10.033, 2.838, 4.013], [-6.02, 2.838, 4.013], [-2.007, 1.419, 6.02], [-14.047, 1.419, 6.02], [-10.033, 1.419, 6.02], [-6.02, 1.419, 6.02], [0.0, 0.0, 6.02], [-12.04, 0.0, 6.02], [-8.027, 0.0, 6.02], [-4.013, 0.0, 6.02], [-8.026, 4.247, 8.013], [-4.009, 4.258, 8.029], [-10.04, 2.842, 8.02], [-12.048, 4.259, 8.033], [-6.015, 2.839, 8.023], [-2.003, 2.834, 8.029], [-0.003, 4.256, 8.033], [-14.055, 2.836, 8.028], [-8.026, 5.687, 9.993], [-10.028, 1.419, 10.021], [-6.027, 1.421, 10.03], [-4.008, 5.69, 10.03], [-1.996, 1.406, 10.033], [-12.052, 5.692, 10.038], [-14.066, 1.403, 10.027], [-0.005, 5.64, 10.07], [-10.031, 2.884, 11.989], [-6.022, 2.887, 12.002], [-8.028, 4.316, 12.02], [-4.015, 4.25, 12.012], [-12.044, 4.24, 12.018], [-2.027, 2.8, 12.054], [-14.032, 2.798, 12.043], [-0.003, 4.197, 12.092], [-8.034, 0.264, 13.888], [-2.042, 1.249, 13.983], [-14.008, 1.258, 13.983], [-10.116, 1.592, 14.062], [-5.959, 1.599, 14.089], [-4.13, 5.54, 14.098], [-11.926, 5.548, 14.098], [-0.002, 5.492, 14.201], [-10.792, 3.574, 15.84], [-5.322, 3.652, 15.85], [-2.506, 2.356, 16.421], [-8.115, 4.822, 16.312], [-16.025, 3.881, 16.352], [-13.468, 2.428, 16.367], [-7.89, 2.095, 16.564], [-2.841, 5.091, 16.545], [-13.139, 5.186, 16.603], [-5.259, 0.908, 16.639], [-10.557, 0.855, 16.664], [-15.933, 0.964, 16.699], [-8.953, 3.612, 18.889], [-3.617, 3.723, 18.976], [-6.178, 5.094, 18.856], [-14.3, 3.768, 18.897], [-11.5, 2.32, 18.907], [-8.844, 0.803, 18.949], [-0.79, 2.409, 18.923], [-6.173, 2.281, 19.014], [-14.201, 0.929, 18.974], [-3.546, 0.915, 18.943], [-0.932, 5.222, 19.057], [-11.518, 5.131, 19.076], [-8.019, 5.116, 21.37], [-13.404, 5.146, 21.417], [-2.701, 5.15, 21.435], [-10.583, 3.712, 21.457], [-15.952, 3.753, 21.43], [-5.268, 3.708, 21.44], [-10.59, 0.87, 21.44], [-15.944, 0.935, 21.426], [-5.242, 0.868, 21.438], [-7.947, 2.275, 21.438], [-13.259, 2.316, 21.426], [-2.582, 2.312, 21.413], [-8.937, 3.688, 23.89], [-14.27, 3.721, 23.918], [-3.561, 3.735, 23.862], [-8.94, 0.856, 23.89], [-14.272, 0.876, 23.911], [-3.541, 0.906, 23.906], [-11.488, 2.274, 23.946], [-0.749, 2.32, 23.962], [-6.12, 2.279, 23.907], [-11.611, 5.12, 23.898], [-0.889, 5.165, 23.857], [-6.26, 5.12, 23.85], [-8.046, 5.089, 26.3], [-13.398, 5.145, 26.439], [-2.661, 5.189, 26.389], [-10.682, 3.692, 26.382], [-15.986, 3.806, 26.409], [-5.18, 3.709, 26.331], [-10.62, 0.834, 26.434], [-15.928, 0.94, 26.47], [-5.239, 0.884, 26.308], [-7.952, 2.252, 26.362], [-13.326, 2.288, 26.386], [-2.561, 2.368, 26.394]]}}, {"contact_face": "(001)", "contact_strains_percent": [4.6, -5.8], "area_angstrom2": 113.9, "formula": "Ag67Ge140Sn24", "electron_barrier_eV": 0.62, "hole_barrier_eV": 0.03, "interface_energy_J_per_m2": 0.77, "k_mesh": [6, 2, 1], "largest_force_eV_per_angstrom": 0.044, "relaxation_settled": true, "thickest_mixed_layer_angstrom": 0.0, "contact_atoms": 91, "contact_atoms_over_3.6_angstrom_from_the_semiconductors": 64, "structure_from_the_learned_potential": {"lattice_angstrom": [[0.0, 5.676, 0.0], [-20.067, 0.0, 0.0], [0.069, -0.031, 43.804]], "species": ["Ag", "Ag", "Ag", "Ag", "Ag", "Ag", "Ag", "Ag", "Ag", "Ag", "Ag", "Ag", "Ag", "Ag", "Ag", "Ag", "Ag", "Ag", "Ag", "Sn", "Sn", "Sn", "Sn", "Ge", "Ge", "Ge", "Ge", "Ge", "Ge", "Ge", "Ge", "Ge", "Ge", "Ge", "Ge", "Ge", "Ge", "Ge", "Ge", "Ge", "Ge", "Ge", "Ge", "Ge", "Ge", "Ge", "Ge", "Ge", "Ge", "Ge", "Ge", "Ge", "Ge", "Ge", "Ge", "Ge", "Ge", "Ge", "Ge", "Ge", "Ge", "Ge", "Ge", "Ge", "Ge", "Ge", "Ge", "Ge", "Ge", "Ge", "Ge", "Ge", "Ge", "Ge", "Ge", "Ge", "Ge", "Ge", "Ge", "Ge", "Ge", "Ge", "Ge", "Ge", "Ge", "Ge", "Ge", "Ge", "Ge", "Ge", "Ge", "Ge", "Ge", "Ge", "Ge", "Ge", "Ge", "Ge", "Ge", "Ge", "Ge", "Ge", "Ge", "Ge", "Ge", "Ge", "Ge", "Ge", "Ge", "Ge", "Ge", "Ge", "Ge", "Ge", "Ge", "Ge", "Ge", "Ge", "Ge", "Ge", "Ge", "Ge", "Ge", "Ge", "Ge", "Ge", "Ge", "Ge", "Ge", "Ge", "Ge", "Ge", "Ge", "Ge", "Ge", "Ge", "Ge", "Ge", "Ge", "Ge", "Ge", "Ge", "Ge", "Ge", "Ge", "Ge", "Ge", "Ge", "Ge", "Ge", "Ge", "Ge", "Ge", "Ge", "Ge", "Ge", "Ge", "Ge", "Ge", "Ge", "Ge", "Ge", "Ge", "Sn", "Sn", "Sn", "Sn", "Ag", "Ag", "Ag", "Ag", "Ag", "Ag", "Ag", "Ag", "Ag", "Ag", "Ag", "Ag", "Ag", "Ag", "Ag", "Ag", "Ag", "Ag", "Ag", "Ag", "Sn", "Sn", "Sn", "Sn", "Sn", "Sn", "Sn", "Sn", "Ag", "Ag", "Ag", "Ag", "Ag", "Ag", "Ag", "Ag", "Ag", "Ag", "Ag", "Ag", "Ag", "Ag", "Ag", "Ag", "Ag", "Ag", "Ag", "Ag", "Ag", "Ag", "Ag", "Ag", "Sn", "Sn", "Sn", "Sn", "Sn", "Sn", "Sn", "Sn", "Ag", "Ag", "Ag", "Ag"], "cartesian_positions_angstrom": [[-20.015, 1.968, -16.894], [-10.01, 5.172, -16.888], [-5.015, 5.009, -16.823], [-10.054, 2.314, -16.769], [-4.94, 2.126, -16.762], [-19.995, 4.825, -16.75], [-14.93, 4.976, -16.419], [-15.15, 2.169, -16.403], [-7.552, 2.318, -15.068], [-2.495, 4.838, -15.067], [-12.658, 2.422, -14.877], [-17.446, 4.687, -14.886], [-12.535, 5.286, -14.648], [-17.606, 1.823, -14.658], [-2.58, 1.958, -14.727], [-7.521, 5.2, -14.713], [-5.042, 3.62, -14.459], [-0.033, 3.195, -14.431], [-10.053, 3.918, -14.435], [-10.024, 1.048, -14.124], [-0.04, 0.392, -14.109], [-15.067, 0.718, -13.882], [-5.045, 0.757, -13.902], [-18.008, 2.972, -12.282], [-12.082, 4.125, -12.276], [-8.008, 4.157, -12.251], [-2.007, 2.939, -12.246], [-14.141, 2.698, -12.153], [-15.954, 4.401, -12.145], [-4.04, 4.375, -12.024], [-5.965, 2.732, -12.006], [-10.033, 2.699, -11.949], [-20.048, 4.396, -11.943], [-18.004, 1.524, -10.164], [-12.088, 5.572, -10.16], [-8.012, 5.565, -10.134], [-2.011, 1.526, -10.133], [-14.044, 1.407, -10.047], [-16.051, 5.686, -10.041], [-10.046, 1.272, -9.984], [-3.986, 0.052, -9.981], [-20.043, 0.146, -9.978], [-6.039, 1.367, -9.975], [-18.045, 2.843, -8.064], [-12.052, 4.251, -8.062], [-14.046, 2.828, -8.037], [-16.05, 4.265, -8.034], [-10.051, 2.802, -8.04], [-1.986, 2.853, -8.049], [-8.043, 4.24, -8.049], [-20.045, 4.291, -8.037], [-6.029, 2.842, -8.015], [-3.999, 4.254, -8.019], [-14.047, 1.419, -6.02], [-10.033, 1.419, -6.02], [-6.02, 1.419, -6.02], [-2.007, 1.419, -6.02], [-18.06, 1.419, -6.02], [-12.04, 0.0, -6.02], [-8.027, 0.0, -6.02], [-4.013, 0.0, -6.02], [0.0, 0.0, -6.02], [-16.053, 0.0, -6.02], [-12.04, 4.257, -4.013], [-8.027, 4.257, -4.013], [-4.013, 4.257, -4.013], [0.0, 4.257, -4.013], [-16.053, 4.257, -4.013], [-10.033, 2.838, -4.013], [-6.02, 2.838, -4.013], [-2.007, 2.838, -4.013], [-18.06, 2.838, -4.013], [-14.047, 2.838, -4.013], [-10.033, 1.419, -2.007], [-6.02, 1.419, -2.007], [-2.007, 1.419, -2.007], [-18.06, 1.419, -2.007], [-14.047, 1.419, -2.007], [-8.027, 0.0, -2.007], [-4.013, 0.0, -2.007], [0.0, 0.0, -2.007], [-16.053, 0.0, -2.007], [-12.04, 0.0, -2.007], [-8.027, 4.257, 0.0], [-4.013, 4.257, 0.0], [0.0, 4.257, 0.0], [-16.053, 4.257, 0.0], [-12.04, 4.257, 0.0], [-6.02, 2.838, 0.0], [-2.007, 2.838, 0.0], [-18.06, 2.838, 0.0], [-14.047, 2.838, 0.0], [-10.033, 2.838, 0.0], [-6.02, 1.419, 2.007], [-2.007, 1.419, 2.007], [-18.06, 1.419, 2.007], [-14.047, 1.419, 2.007], [-10.033, 1.419, 2.007], [-4.013, 0.0, 2.007], [0.0, 0.0, 2.007], [-16.053, 0.0, 2.007], [-12.04, 0.0, 2.007], [-8.027, 0.0, 2.007], [-4.013, 4.257, 4.013], [0.0, 4.257, 4.013], [-16.053, 4.257, 4.013], [-12.04, 4.257, 4.013], [-8.027, 4.257, 4.013], [-2.007, 2.838, 4.013], [-18.06, 2.838, 4.013], [-14.047, 2.838, 4.013], [-10.033, 2.838, 4.013], [-6.02, 2.838, 4.013], [-2.007, 1.419, 6.02], [-18.06, 1.419, 6.02], [-14.047, 1.419, 6.02], [-10.033, 1.419, 6.02], [-6.02, 1.419, 6.02], [0.0, 0.0, 6.02], [-16.053, 0.0, 6.02], [-12.04, 0.0, 6.02], [-8.027, 0.0, 6.02], [-4.013, 0.0, 6.02], [-12.043, 4.245, 8.02], [-8.036, 4.246, 8.02], [-2.007, 2.85, 8.017], [-18.067, 2.846, 8.023], [-16.057, 4.262, 8.04], [-4.016, 4.265, 8.042], [-6.024, 2.834, 8.036], [-14.052, 2.826, 8.046], [-0.003, 4.278, 8.055], [-10.04, 2.815, 8.056], [-12.046, 5.633, 10.037], [-8.037, 5.644, 10.03], [-2.008, 1.457, 10.032], [-18.064, 1.451, 10.039], [-16.058, 5.684, 10.055], [-6.028, 1.408, 10.046], [-4.016, 0.018, 10.054], [-14.048, 1.402, 10.066], [-0.004, 0.034, 10.08], [-10.043, 1.384, 10.082], [-12.054, 4.166, 12.015], [-2.018, 2.925, 12.006], [-8.039, 4.182, 12.007], [-18.068, 2.908, 12.022], [-6.008, 2.805, 12.071], [-16.039, 4.289, 12.085], [-4.046, 4.314, 12.097], [-14.081, 2.774, 12.115], [-0.004, 4.365, 12.159], [-10.04, 2.725, 12.163], [-2.052, 1.563, 14.029], [-12.085, 5.526, 14.042], [-18.021, 1.556, 14.061], [-7.985, 5.524, 14.049], [-6.095, 1.463, 14.175], [-16.128, 5.618, 14.201], [-13.999, 1.428, 14.246], [-3.962, 5.66, 14.226], [-10.045, 1.263, 14.274], [-0.021, 0.146, 14.272], [-7.404, 3.505, 15.78], [-17.411, 3.566, 15.806], [-12.479, 3.531, 15.818], [-2.416, 3.578, 15.79], [-9.956, 2.403, 16.57], [-19.949, 4.694, 16.572], [-4.914, 2.068, 16.588], [-14.95, 5.024, 16.64], [-14.943, 2.193, 16.653], [-4.912, 4.892, 16.608], [-9.901, 5.218, 16.629], [-19.904, 1.879, 16.622], [-2.426, 2.064, 18.25], [-12.482, 5.032, 18.296], [-17.394, 2.088, 18.307], [-7.385, 4.995, 18.265], [-7.487, 2.13, 18.296], [-17.478, 4.949, 18.335], [-12.429, 2.171, 18.354], [-2.362, 4.928, 18.315], [-19.95, 3.424, 19.146], [-4.918, 3.51, 19.155], [-9.954, 3.663, 19.15], [-14.946, 3.573, 19.231], [-19.946, 0.599, 19.189], [-4.909, 0.68, 19.172], [-9.957, 0.816, 19.196], [-14.941, 0.731, 19.255], [-2.398, 3.503, 20.946], [-7.434, 3.574, 20.942], [-12.463, 3.585, 21.015], [-17.436, 3.511, 21.002], [-2.398, 0.666, 20.968], [-7.442, 0.738, 20.966], [-12.469, 0.748, 21.052], [-17.435, 0.671, 21.04], [-19.949, 2.064, 21.797], [-4.92, 2.119, 21.791], [-9.957, 2.192, 21.824], [-14.952, 2.128, 21.938], [-19.947, 4.893, 21.819], [-4.92, 4.954, 21.799], [-9.956, 5.019, 21.803], [-14.954, 4.968, 21.934], [-2.409, 4.917, 23.546], [-7.438, 5.01, 23.525], [-12.48, 5.019, 23.626], [-17.419, 4.92, 23.641], [-2.399, 2.069, 23.526], [-7.434, 2.162, 23.548], [-12.49, 2.168, 23.658], [-17.429, 2.069, 23.615], [-19.944, 3.468, 24.35], [-4.919, 3.534, 24.338], [-9.962, 3.612, 24.355], [-14.954, 3.542, 24.515], [-19.948, 0.613, 24.408], [-4.917, 0.706, 24.423], [-9.955, 0.789, 24.41], [-14.955, 0.705, 24.645], [-2.392, 3.436, 26.184], [-7.426, 3.645, 26.187], [-12.5, 3.68, 26.304], [-17.413, 3.407, 26.284], [-2.405, 0.624, 26.251], [-7.422, 0.783, 26.257], [-12.512, 0.834, 26.421], [-17.403, 0.572, 26.416]]}, "structure_relaxed_in_r2scan": {"lattice_angstrom": [[0.0, 5.676, 0.0], [-20.067, 0.0, 0.0], [0.061, -0.024, 43.9]], "species": ["Ag", "Ag", "Ag", "Ag", "Ag", "Ag", "Ag", "Ag", "Ag", "Ag", "Ag", "Ag", "Ag", "Ag", "Ag", "Ag", "Ag", "Ag", "Ag", "Sn", "Sn", "Sn", "Sn", "Ge", "Ge", "Ge", "Ge", "Ge", "Ge", "Ge", "Ge", "Ge", "Ge", "Ge", "Ge", "Ge", "Ge", "Ge", "Ge", "Ge", "Ge", "Ge", "Ge", "Ge", "Ge", "Ge", "Ge", "Ge", "Ge", "Ge", "Ge", "Ge", "Ge", "Ge", "Ge", "Ge", "Ge", "Ge", "Ge", "Ge", "Ge", "Ge", "Ge", "Ge", "Ge", "Ge", "Ge", "Ge", "Ge", "Ge", "Ge", "Ge", "Ge", "Ge", "Ge", "Ge", "Ge", "Ge", "Ge", "Ge", "Ge", "Ge", "Ge", "Ge", "Ge", "Ge", "Ge", "Ge", "Ge", "Ge", "Ge", "Ge", "Ge", "Ge", "Ge", "Ge", "Ge", "Ge", "Ge", "Ge", "Ge", "Ge", "Ge", "Ge", "Ge", "Ge", "Ge", "Ge", "Ge", "Ge", "Ge", "Ge", "Ge", "Ge", "Ge", "Ge", "Ge", "Ge", "Ge", "Ge", "Ge", "Ge", "Ge", "Ge", "Ge", "Ge", "Ge", "Ge", "Ge", "Ge", "Ge", "Ge", "Ge", "Ge", "Ge", "Ge", "Ge", "Ge", "Ge", "Ge", "Ge", "Ge", "Ge", "Ge", "Ge", "Ge", "Ge", "Ge", "Ge", "Ge", "Ge", "Ge", "Ge", "Ge", "Ge", "Ge", "Ge", "Ge", "Ge", "Ge", "Ge", "Ge", "Ge", "Sn", "Sn", "Sn", "Sn", "Ag", "Ag", "Ag", "Ag", "Ag", "Ag", "Ag", "Ag", "Ag", "Ag", "Ag", "Ag", "Ag", "Ag", "Ag", "Ag", "Ag", "Ag", "Ag", "Ag", "Sn", "Sn", "Sn", "Sn", "Sn", "Sn", "Sn", "Sn", "Ag", "Ag", "Ag", "Ag", "Ag", "Ag", "Ag", "Ag", "Ag", "Ag", "Ag", "Ag", "Ag", "Ag", "Ag", "Ag", "Ag", "Ag", "Ag", "Ag", "Ag", "Ag", "Ag", "Ag", "Sn", "Sn", "Sn", "Sn", "Sn", "Sn", "Sn", "Sn", "Ag", "Ag", "Ag", "Ag"], "cartesian_positions_angstrom": [[-19.994, 1.988, -16.908], [-10.015, 5.15, -16.904], [-4.99, 5.007, -16.828], [-10.047, 2.298, -16.794], [-4.948, 2.115, -16.752], [-19.994, 4.841, -16.78], [-14.956, 4.97, -16.382], [-15.115, 2.157, -16.378], [-7.559, 2.333, -15.128], [-2.48, 4.816, -15.128], [-12.599, 2.423, -14.905], [-17.519, 4.698, -14.92], [-12.55, 5.292, -14.628], [-17.586, 1.831, -14.64], [-2.587, 1.925, -14.695], [-7.514, 5.225, -14.674], [-5.043, 3.627, -14.472], [-0.037, 3.158, -14.451], [-10.052, 3.961, -14.452], [-10.01, 1.094, -14.13], [-0.046, 0.354, -14.117], [-15.072, 0.72, -13.833], [-5.056, 0.764, -13.842], [-18.006, 3.023, -12.256], [-12.09, 4.085, -12.253], [-7.994, 4.095, -12.228], [-2.029, 3.003, -12.228], [-14.168, 2.681, -12.098], [-15.928, 4.422, -12.094], [-4.09, 4.41, -11.979], [-5.924, 2.708, -11.951], [-10.036, 2.669, -11.934], [-20.056, 4.437, -11.931], [-18.007, 1.545, -10.152], [-12.089, 5.558, -10.149], [-8.008, 5.551, -10.131], [-2.018, 1.55, -10.13], [-14.04, 1.4, -10.011], [-16.056, 5.702, -10.008], [-10.046, 1.256, -9.965], [-3.986, 0.065, -9.938], [-20.049, 0.168, -9.96], [-6.042, 1.362, -9.925], [-18.056, 2.86, -8.053], [-12.041, 4.236, -8.054], [-14.042, 2.838, -8.022], [-16.056, 4.26, -8.023], [-10.044, 2.797, -8.031], [-1.985, 2.865, -8.04], [-8.044, 4.232, -8.042], [-20.052, 4.299, -8.031], [-6.031, 2.855, -7.995], [-3.998, 4.246, -8.003], [-14.047, 1.419, -6.02], [-10.033, 1.419, -6.02], [-6.02, 1.419, -6.02], [-2.007, 1.419, -6.02], [-18.06, 1.419, -6.02], [-12.04, 0.0, -6.02], [-8.027, 0.0, -6.02], [-4.013, 0.0, -6.02], [0.0, 0.0, -6.02], [-16.053, 0.0, -6.02], [-12.04, 4.257, -4.013], [-8.027, 4.257, -4.013], [-4.013, 4.257, -4.013], [0.0, 4.257, -4.013], [-16.053, 4.257, -4.013], [-10.033, 2.838, -4.013], [-6.02, 2.838, -4.013], [-2.007, 2.838, -4.013], [-18.06, 2.838, -4.013], [-14.047, 2.838, -4.013], [-10.033, 1.419, -2.007], [-6.02, 1.419, -2.007], [-2.007, 1.419, -2.007], [-18.06, 1.419, -2.007], [-14.047, 1.419, -2.007], [-8.027, 0.0, -2.007], [-4.013, 0.0, -2.007], [0.0, 0.0, -2.007], [-16.053, 0.0, -2.007], [-12.04, 0.0, -2.007], [-8.027, 4.257, 0.0], [-4.013, 4.257, 0.0], [0.0, 4.257, 0.0], [-16.053, 4.257, 0.0], [-12.04, 4.257, 0.0], [-6.02, 2.838, 0.0], [-2.007, 2.838, 0.0], [-18.06, 2.838, 0.0], [-14.047, 2.838, 0.0], [-10.033, 2.838, 0.0], [-6.02, 1.419, 2.007], [-2.007, 1.419, 2.007], [-18.06, 1.419, 2.007], [-14.047, 1.419, 2.007], [-10.033, 1.419, 2.007], [-4.013, 0.0, 2.007], [0.0, 0.0, 2.007], [-16.053, 0.0, 2.007], [-12.04, 0.0, 2.007], [-8.027, 0.0, 2.007], [-4.013, 4.257, 4.013], [0.0, 4.257, 4.013], [-16.053, 4.257, 4.013], [-12.04, 4.257, 4.013], [-8.027, 4.257, 4.013], [-2.007, 2.838, 4.013], [-18.06, 2.838, 4.013], [-14.047, 2.838, 4.013], [-10.033, 2.838, 4.013], [-6.02, 2.838, 4.013], [-2.007, 1.419, 6.02], [-18.06, 1.419, 6.02], [-14.047, 1.419, 6.02], [-10.033, 1.419, 6.02], [-6.02, 1.419, 6.02], [0.0, 0.0, 6.02], [-16.053, 0.0, 6.02], [-12.04, 0.0, 6.02], [-8.027, 0.0, 6.02], [-4.013, 0.0, 6.02], [-12.04, 4.239, 8.009], [-8.033, 4.239, 8.009], [-2.004, 2.858, 8.007], [-18.065, 2.855, 8.011], [-16.054, 4.26, 8.033], [-4.013, 4.264, 8.036], [-6.022, 2.836, 8.03], [-14.047, 2.83, 8.038], [-0.002, 4.279, 8.049], [-10.038, 2.816, 8.049], [-12.041, 5.635, 10.017], [-8.036, 5.646, 10.009], [-2.004, 1.46, 10.013], [-18.066, 1.451, 10.016], [-16.059, 5.697, 10.032], [-6.026, 1.397, 10.028], [-4.007, 0.026, 10.039], [-14.042, 1.395, 10.045], [-0.004, 0.043, 10.065], [-10.04, 1.376, 10.066], [-12.045, 4.166, 11.992], [-2.009, 2.93, 11.984], [-8.034, 4.176, 11.976], [-18.063, 2.922, 11.983], [-6.001, 2.808, 12.035], [-16.031, 4.293, 12.046], [-4.042, 4.308, 12.064], [-14.077, 2.785, 12.075], [0.002, 4.376, 12.141], [-10.034, 2.72, 12.14], [-2.059, 1.564, 14.0], [-12.097, 5.531, 14.01], [-17.981, 1.581, 14.017], [-7.954, 5.517, 14.008], [-6.092, 1.477, 14.13], [-16.117, 5.619, 14.15], [-14.0, 1.443, 14.191], [-3.964, 5.658, 14.17], [-10.025, 1.229, 14.221], [0.014, 0.193, 14.22], [-7.374, 3.534, 15.76], [-17.394, 3.561, 15.78], [-12.507, 3.569, 15.809], [-2.454, 3.541, 15.781], [-9.957, 2.418, 16.514], [-19.963, 4.685, 16.516], [-4.927, 2.076, 16.581], [-14.961, 5.02, 16.632], [-14.934, 2.193, 16.629], [-4.897, 4.899, 16.585], [-9.931, 5.235, 16.602], [-19.94, 1.868, 16.596], [-2.427, 2.08, 18.244], [-12.488, 5.023, 18.29], [-17.405, 2.106, 18.279], [-7.399, 4.983, 18.244], [-7.481, 2.129, 18.255], [-17.478, 4.956, 18.299], [-12.436, 2.169, 18.321], [-2.373, 4.938, 18.275], [-19.951, 3.436, 19.09], [-4.921, 3.518, 19.124], [-9.952, 3.661, 19.092], [-14.954, 3.577, 19.209], [-19.948, 0.59, 19.153], [-4.925, 0.679, 19.131], [-9.962, 0.832, 19.159], [-14.954, 0.74, 19.201], [-2.39, 3.516, 20.973], [-7.445, 3.573, 20.968], [-12.452, 3.582, 21.042], [-17.451, 3.516, 21.028], [-2.404, 0.68, 20.948], [-7.444, 0.735, 20.945], [-12.477, 0.745, 21.05], [-17.433, 0.678, 21.035], [-19.954, 2.063, 21.794], [-4.917, 2.117, 21.804], [-9.954, 2.188, 21.878], [-14.952, 2.132, 21.941], [-19.95, 4.906, 21.873], [-4.924, 4.962, 21.815], [-9.951, 5.03, 21.798], [-14.955, 4.976, 21.934], [-2.42, 4.927, 23.563], [-7.448, 5.016, 23.518], [-12.478, 5.021, 23.626], [-17.414, 4.924, 23.667], [-2.394, 2.074, 23.516], [-7.422, 2.161, 23.56], [-12.498, 2.172, 23.686], [-17.435, 2.075, 23.616], [-19.946, 3.455, 24.355], [-4.919, 3.542, 24.343], [-9.961, 3.638, 24.359], [-14.954, 3.55, 24.525], [-19.954, 0.612, 24.472], [-4.919, 0.712, 24.488], [-9.958, 0.803, 24.476], [-14.959, 0.711, 24.668], [-2.414, 3.443, 26.239], [-7.412, 3.638, 26.237], [-12.53, 3.661, 26.389], [-17.386, 3.425, 26.367], [-2.4, 0.649, 26.302], [-7.424, 0.763, 26.311], [-12.537, 0.801, 26.514], [-17.382, 0.604, 26.506]]}}, {"contact_face": "(100)", "contact_strains_percent": [-3.8, -5.8], "area_angstrom2": 113.9, "formula": "Ag83Ge130Sn28", "electron_barrier_eV": 0.65, "hole_barrier_eV": -0.0, "interface_energy_J_per_m2": 0.79, "k_mesh": [6, 2, 1], "largest_force_eV_per_angstrom": 0.033, "relaxation_settled": true, "thickest_mixed_layer_angstrom": 0.0, "contact_atoms": 111, "contact_atoms_over_3.6_angstrom_from_the_semiconductors": 80, "structure_from_the_learned_potential": {"lattice_angstrom": [[0.0, 5.676, 0.0], [-20.067, 0.0, 0.0], [1.963, 0.066, 44.576]], "species": ["Ag", "Ag", "Sn", "Sn", "Sn", "Ag", "Ag", "Sn", "Ag", "Ag", "Ag", "Ag", "Ag", "Ag", "Ag", "Ag", "Ag", "Ag", "Ag", "Ag", "Ag", "Ag", "Ag", "Ag", "Ag", "Ag", "Ag", "Sn", "Sn", "Sn", "Sn", "Ge", "Ge", "Ge", "Ge", "Ge", "Ge", "Ge", "Ge", "Ge", "Ge", "Ge", "Ge", "Ge", "Ge", "Ge", "Ge", "Ge", "Ge", "Ge", "Ge", "Ge", "Ge", "Ge", "Ge", "Ge", "Ge", "Ge", "Ge", "Ge", "Ge", "Ge", "Ge", "Ge", "Ge", "Ge", "Ge", "Ge", "Ge", "Ge", "Ge", "Ge", "Ge", "Ge", "Ge", "Ge", "Ge", "Ge", "Ge", "Ge", "Ge", "Ge", "Ge", "Ge", "Ge", "Ge", "Ge", "Ge", "Ge", "Ge", "Ge", "Ge", "Ge", "Ge", "Ge", "Ge", "Ge", "Ge", "Ge", "Ge", "Ge", "Ge", "Ge", "Ge", "Ge", "Ge", "Ge", "Ge", "Ge", "Ge", "Ge", "Ge", "Ge", "Ge", "Ge", "Ge", "Ge", "Ge", "Ge", "Ge", "Ge", "Ge", "Ge", "Ge", "Ge", "Ge", "Ge", "Ge", "Ge", "Ge", "Ge", "Ge", "Ge", "Ge", "Ge", "Ge", "Ge", "Ge", "Ge", "Ge", "Ge", "Ge", "Ge", "Ge", "Ge", "Ge", "Ge", "Ge", "Ge", "Ge", "Ge", "Ge", "Ge", "Ge", "Ge", "Ge", "Ge", "Ge", "Ge", "Ge", "Ge", "Sn", "Sn", "Sn", "Sn", "Ag", "Ag", "Ag", "Ag", "Ag", "Ag", "Ag", "Ag", "Ag", "Ag", "Ag", "Ag", "Ag", "Ag", "Ag", "Ag", "Ag", "Ag", "Ag", "Ag", "Ag", "Sn", "Sn", "Ag", "Sn", "Sn", "Ag", "Ag", "Ag", "Ag", "Ag", "Ag", "Ag", "Ag", "Ag", "Ag", "Ag", "Ag", "Ag", "Ag", "Sn", "Sn", "Sn", "Sn", "Ag", "Ag", "Ag", "Ag", "Ag", "Ag", "Ag", "Ag", "Ag", "Ag", "Ag", "Ag", "Sn", "Sn", "Sn", "Sn", "Ag", "Ag", "Ag", "Ag", "Ag", "Ag", "Ag", "Ag", "Ag", "Ag", "Ag", "Ag", "Sn", "Sn", "Sn", "Sn"], "cartesian_positions_angstrom": [[-9.036, 2.027, -17.234], [-19.017, 4.991, -17.248], [-16.422, 3.524, -17.192], [-6.467, 3.459, -17.22], [-1.409, 3.564, -17.22], [-3.965, 4.929, -17.224], [-13.984, 1.98, -17.129], [-11.536, 3.396, -16.995], [-3.975, 2.053, -17.097], [-11.501, 0.575, -16.948], [-6.471, 0.634, -17.085], [-1.433, 0.724, -17.034], [-16.455, 0.663, -16.992], [-8.985, 4.894, -16.933], [-18.947, 2.12, -16.981], [-13.95, 4.837, -16.521], [-3.042, 3.574, -14.839], [-18.056, 3.899, -14.773], [-8.06, 3.212, -14.751], [-5.532, 4.79, -14.733], [-15.332, 2.544, -14.662], [-10.677, 4.689, -14.555], [-10.5, 1.836, -14.542], [-0.497, 5.196, -14.565], [-0.553, 2.328, -14.631], [-5.528, 1.919, -14.567], [-15.674, 5.399, -14.36], [-8.027, 0.396, -14.162], [-18.106, 1.071, -14.155], [-13.042, 0.688, -14.016], [-3.027, 0.725, -13.952], [-10.054, 2.943, -12.207], [-6.007, 2.946, -12.207], [0.008, 4.193, -12.195], [-16.014, 4.117, -12.16], [-12.128, 4.378, -12.148], [-13.943, 2.694, -12.155], [-2.049, 2.75, -12.097], [-3.951, 4.384, -12.098], [-8.029, 4.381, -12.0], [-18.06, 2.726, -11.986], [-10.061, 1.494, -10.127], [-16.018, 5.59, -10.11], [-5.998, 1.512, -10.122], [-0.018, 5.604, -10.104], [-12.029, 5.679, -10.05], [-14.04, 1.392, -10.056], [-1.993, 1.405, -10.02], [-8.024, 0.113, -10.007], [-18.051, 1.308, -10.002], [-4.018, 0.039, -10.017], [-10.034, 2.842, -8.054], [-14.044, 2.825, -8.044], [-6.024, 2.849, -8.048], [-18.051, 2.809, -8.038], [-16.045, 4.247, -8.044], [-12.036, 4.26, -8.038], [-8.03, 4.288, -8.043], [0.01, 4.249, -8.044], [-2.0, 2.841, -8.026], [-4.017, 4.264, -8.031], [-14.047, 1.419, -6.02], [-10.033, 1.419, -6.02], [-6.02, 1.419, -6.02], [-2.007, 1.419, -6.02], [-18.06, 1.419, -6.02], [-12.04, 0.0, -6.02], [-8.027, 0.0, -6.02], [-4.013, 0.0, -6.02], [0.0, 0.0, -6.02], [-16.053, 0.0, -6.02], [-12.04, 4.257, -4.013], [-8.027, 4.257, -4.013], [-4.013, 4.257, -4.013], [0.0, 4.257, -4.013], [-16.053, 4.257, -4.013], [-10.033, 2.838, -4.013], [-6.02, 2.838, -4.013], [-2.007, 2.838, -4.013], [-18.06, 2.838, -4.013], [-14.047, 2.838, -4.013], [-10.033, 1.419, -2.007], [-6.02, 1.419, -2.007], [-2.007, 1.419, -2.007], [-18.06, 1.419, -2.007], [-14.047, 1.419, -2.007], [-8.027, 0.0, -2.007], [-4.013, 0.0, -2.007], [0.0, 0.0, -2.007], [-16.053, 0.0, -2.007], [-12.04, 0.0, -2.007], [-8.027, 4.257, 0.0], [-4.013, 4.257, 0.0], [0.0, 4.257, 0.0], [-16.053, 4.257, 0.0], [-12.04, 4.257, 0.0], [-6.02, 2.838, 0.0], [-2.007, 2.838, 0.0], [-18.06, 2.838, 0.0], [-14.047, 2.838, 0.0], [-10.033, 2.838, 0.0], [-6.02, 1.419, 2.007], [-2.007, 1.419, 2.007], [-18.06, 1.419, 2.007], [-14.047, 1.419, 2.007], [-10.033, 1.419, 2.007], [-4.013, 0.0, 2.007], [0.0, 0.0, 2.007], [-16.053, 0.0, 2.007], [-12.04, 0.0, 2.007], [-8.027, 0.0, 2.007], [-4.013, 4.257, 4.013], [0.0, 4.257, 4.013], [-16.053, 4.257, 4.013], [-12.04, 4.257, 4.013], [-8.027, 4.257, 4.013], [-2.007, 2.838, 4.013], [-18.06, 2.838, 4.013], [-14.047, 2.838, 4.013], [-10.033, 2.838, 4.013], [-6.02, 2.838, 4.013], [-2.007, 1.419, 6.02], [-18.06, 1.419, 6.02], [-14.047, 1.419, 6.02], [-10.033, 1.419, 6.02], [-6.02, 1.419, 6.02], [0.0, 0.0, 6.02], [-16.053, 0.0, 6.02], [-12.04, 0.0, 6.02], [-8.027, 0.0, 6.02], [-4.013, 0.0, 6.02], [-12.047, 4.263, 8.033], [0.001, 4.258, 8.028], [-16.053, 4.289, 8.04], [-10.032, 2.835, 8.03], [-2.016, 2.831, 8.031], [-8.025, 4.246, 8.047], [-4.021, 4.245, 8.046], [-6.023, 2.802, 8.04], [-14.051, 2.847, 8.049], [-18.058, 2.848, 8.046], [-16.053, 0.115, 10.002], [-6.024, 1.299, 10.004], [-12.053, 0.034, 10.022], [-2.021, 1.377, 10.017], [-10.026, 1.392, 10.021], [-20.057, 0.023, 10.018], [-8.052, 5.584, 10.121], [-18.082, 1.503, 10.116], [-14.029, 1.516, 10.13], [-3.999, 5.574, 10.125], [-16.067, 4.404, 12.007], [-6.034, 2.685, 12.012], [-1.956, 2.709, 12.096], [-11.986, 4.379, 12.103], [-10.098, 2.729, 12.101], [-0.063, 4.353, 12.09], [-14.049, 2.961, 12.218], [-4.017, 4.13, 12.211], [-8.038, 4.156, 12.218], [-18.067, 2.93, 12.21], [-11.083, 0.735, 13.956], [-1.052, 0.685, 13.948], [-16.091, 0.442, 14.159], [-6.075, 0.975, 14.16], [-3.557, 5.156, 14.567], [-13.578, 1.945, 14.58], [-8.567, 5.18, 14.587], [-18.633, 4.786, 14.632], [-18.593, 1.915, 14.576], [-8.605, 2.308, 14.673], [-13.59, 4.816, 14.766], [-3.573, 2.287, 14.752], [-16.109, 3.25, 14.786], [-6.09, 3.842, 14.8], [-1.07, 3.505, 14.833], [-11.095, 3.596, 14.866], [-17.02, 4.957, 17.015], [-6.994, 2.134, 17.05], [-9.521, 0.73, 17.06], [-19.552, 0.679, 17.029], [-4.502, 0.733, 17.094], [-12.038, 2.085, 17.127], [-14.523, 0.681, 17.104], [-2.014, 5.004, 17.099], [-2.003, 2.127, 17.23], [-14.516, 3.503, 17.26], [-19.526, 3.511, 17.224], [-12.03, 4.961, 17.273], [-9.497, 3.574, 17.278], [-4.493, 3.587, 17.255], [-7.052, 5.008, 17.285], [-17.074, 2.082, 17.262], [-8.679, 4.968, 19.854], [-13.679, 4.938, 19.79], [-18.689, 4.948, 19.68], [-3.651, 4.98, 19.772], [-6.202, 3.557, 19.793], [-11.199, 3.532, 19.84], [-16.218, 3.521, 19.779], [-1.171, 3.553, 19.767], [-8.672, 2.135, 19.756], [-13.675, 2.106, 19.795], [-18.704, 2.115, 19.791], [-3.659, 2.147, 19.762], [-6.176, 0.729, 19.713], [-11.179, 0.706, 19.726], [-16.195, 0.677, 19.692], [-1.147, 0.703, 19.676], [-7.017, 2.116, 22.311], [-12.009, 2.109, 22.369], [-17.034, 2.119, 22.327], [-1.99, 2.123, 22.294], [-9.505, 0.704, 22.399], [-14.506, 0.698, 22.327], [-19.528, 0.712, 22.293], [-4.49, 0.711, 22.304], [-7.02, 4.974, 22.373], [-12.015, 4.965, 22.374], [-17.033, 4.976, 22.277], [-1.991, 4.981, 22.3], [-9.496, 3.547, 22.404], [-14.503, 3.538, 22.327], [-19.525, 3.55, 22.294], [-4.488, 3.55, 22.311], [-8.681, 4.915, 25.08], [-13.679, 4.968, 24.898], [-18.699, 4.994, 24.789], [-3.662, 4.949, 24.842], [-6.21, 3.514, 24.851], [-11.216, 3.524, 24.975], [-16.218, 3.581, 24.847], [-1.171, 3.548, 24.821], [-8.707, 2.097, 24.902], [-13.686, 2.132, 24.881], [-18.686, 2.161, 24.91], [-3.657, 2.116, 24.831], [-6.188, 0.669, 24.926], [-11.197, 0.657, 25.02], [-16.193, 0.753, 24.916], [-1.146, 0.725, 24.912]]}, "structure_relaxed_in_r2scan": {"lattice_angstrom": [[0.0, 5.676, 0.0], [-20.067, 0.0, 0.0], [1.987, 0.051, 45.049]], "species": ["Ag", "Ag", "Sn", "Sn", "Sn", "Ag", "Ag", "Sn", "Ag", "Ag", "Ag", "Ag", "Ag", "Ag", "Ag", "Ag", "Ag", "Ag", "Ag", "Ag", "Ag", "Ag", "Ag", "Ag", "Ag", "Ag", "Ag", "Sn", "Sn", "Sn", "Sn", "Ge", "Ge", "Ge", "Ge", "Ge", "Ge", "Ge", "Ge", "Ge", "Ge", "Ge", "Ge", "Ge", "Ge", "Ge", "Ge", "Ge", "Ge", "Ge", "Ge", "Ge", "Ge", "Ge", "Ge", "Ge", "Ge", "Ge", "Ge", "Ge", "Ge", "Ge", "Ge", "Ge", "Ge", "Ge", "Ge", "Ge", "Ge", "Ge", "Ge", "Ge", "Ge", "Ge", "Ge", "Ge", "Ge", "Ge", "Ge", "Ge", "Ge", "Ge", "Ge", "Ge", "Ge", "Ge", "Ge", "Ge", "Ge", "Ge", "Ge", "Ge", "Ge", "Ge", "Ge", "Ge", "Ge", "Ge", "Ge", "Ge", "Ge", "Ge", "Ge", "Ge", "Ge", "Ge", "Ge", "Ge", "Ge", "Ge", "Ge", "Ge", "Ge", "Ge", "Ge", "Ge", "Ge", "Ge", "Ge", "Ge", "Ge", "Ge", "Ge", "Ge", "Ge", "Ge", "Ge", "Ge", "Ge", "Ge", "Ge", "Ge", "Ge", "Ge", "Ge", "Ge", "Ge", "Ge", "Ge", "Ge", "Ge", "Ge", "Ge", "Ge", "Ge", "Ge", "Ge", "Ge", "Ge", "Ge", "Ge", "Ge", "Ge", "Ge", "Ge", "Ge", "Ge", "Ge", "Ge", "Ge", "Ge", "Sn", "Sn", "Sn", "Sn", "Ag", "Ag", "Ag", "Ag", "Ag", "Ag", "Ag", "Ag", "Ag", "Ag", "Ag", "Ag", "Ag", "Ag", "Ag", "Ag", "Ag", "Ag", "Ag", "Ag", "Ag", "Sn", "Sn", "Ag", "Sn", "Sn", "Ag", "Ag", "Ag", "Ag", "Ag", "Ag", "Ag", "Ag", "Ag", "Ag", "Ag", "Ag", "Ag", "Ag", "Sn", "Sn", "Sn", "Sn", "Ag", "Ag", "Ag", "Ag", "Ag", "Ag", "Ag", "Ag", "Ag", "Ag", "Ag", "Ag", "Sn", "Sn", "Sn", "Sn", "Ag", "Ag", "Ag", "Ag", "Ag", "Ag", "Ag", "Ag", "Ag", "Ag", "Ag", "Ag", "Sn", "Sn", "Sn", "Sn"], "cartesian_positions_angstrom": [[-9.169, 2.071, -17.352], [-19.109, 5.143, -17.466], [-16.331, 3.715, -17.55], [-6.544, 3.534, -17.42], [-1.444, 3.674, -17.391], [-4.038, 4.977, -17.319], [-14.096, 2.005, -17.11], [-11.666, 3.429, -17.206], [-4.071, 2.124, -17.178], [-11.62, 0.619, -16.703], [-6.566, 0.723, -16.96], [-1.549, 0.806, -16.794], [-16.592, 0.782, -16.672], [-9.067, 4.942, -16.937], [-18.945, 2.284, -17.284], [-14.012, 4.835, -16.267], [-2.995, 3.532, -14.968], [-17.972, 4.056, -15.109], [-8.034, 3.112, -14.933], [-5.489, 4.723, -14.805], [-15.388, 2.704, -14.667], [-10.644, 4.515, -14.592], [-10.398, 1.678, -14.393], [-0.394, 5.34, -14.445], [-0.389, 2.515, -14.814], [-5.468, 1.859, -14.501], [-15.66, 5.576, -14.132], [-7.954, 0.309, -14.147], [-18.086, 1.209, -14.134], [-12.976, 0.674, -13.874], [-2.962, 0.721, -13.866], [-10.065, 2.957, -12.146], [-5.97, 2.962, -12.18], [-0.033, 4.139, -12.162], [-15.991, 4.103, -12.083], [-12.149, 4.369, -12.087], [-13.936, 2.657, -12.085], [-2.095, 2.71, -12.042], [-3.918, 4.407, -12.049], [-8.017, 4.359, -11.99], [-18.053, 2.756, -11.95], [-10.058, 1.48, -10.102], [-16.009, 5.59, -10.061], [-5.989, 1.514, -10.107], [-0.027, 5.594, -10.098], [-12.022, 5.671, -10.0], [-14.033, 1.375, -9.998], [-1.993, 1.396, -9.968], [-8.013, 0.103, -10.003], [-18.051, 1.302, -9.996], [-4.018, 0.042, -9.974], [-10.024, 2.849, -8.042], [-14.045, 2.834, -8.024], [-6.03, 2.857, -8.038], [-18.058, 2.799, -8.031], [-16.055, 4.226, -8.021], [-12.029, 4.244, -8.015], [-8.027, 4.291, -8.034], [0.012, 4.24, -8.038], [-1.997, 2.853, -8.007], [-4.022, 4.251, -8.013], [-14.047, 1.419, -6.02], [-10.033, 1.419, -6.02], [-6.02, 1.419, -6.02], [-2.007, 1.419, -6.02], [-18.06, 1.419, -6.02], [-12.04, 0.0, -6.02], [-8.027, 0.0, -6.02], [-4.013, 0.0, -6.02], [0.0, 0.0, -6.02], [-16.053, 0.0, -6.02], [-12.04, 4.257, -4.013], [-8.027, 4.257, -4.013], [-4.013, 4.257, -4.013], [0.0, 4.257, -4.013], [-16.053, 4.257, -4.013], [-10.033, 2.838, -4.013], [-6.02, 2.838, -4.013], [-2.007, 2.838, -4.013], [-18.06, 2.838, -4.013], [-14.047, 2.838, -4.013], [-10.033, 1.419, -2.007], [-6.02, 1.419, -2.007], [-2.007, 1.419, -2.007], [-18.06, 1.419, -2.007], [-14.047, 1.419, -2.007], [-8.027, 0.0, -2.007], [-4.013, 0.0, -2.007], [0.0, 0.0, -2.007], [-16.053, 0.0, -2.007], [-12.04, 0.0, -2.007], [-8.027, 4.257, 0.0], [-4.013, 4.257, 0.0], [0.0, 4.257, 0.0], [-16.053, 4.257, 0.0], [-12.04, 4.257, 0.0], [-6.02, 2.838, 0.0], [-2.007, 2.838, 0.0], [-18.06, 2.838, 0.0], [-14.047, 2.838, 0.0], [-10.033, 2.838, 0.0], [-6.02, 1.419, 2.007], [-2.007, 1.419, 2.007], [-18.06, 1.419, 2.007], [-14.047, 1.419, 2.007], [-10.033, 1.419, 2.007], [-4.013, 0.0, 2.007], [0.0, 0.0, 2.007], [-16.053, 0.0, 2.007], [-12.04, 0.0, 2.007], [-8.027, 0.0, 2.007], [-4.013, 4.257, 4.013], [0.0, 4.257, 4.013], [-16.053, 4.257, 4.013], [-12.04, 4.257, 4.013], [-8.027, 4.257, 4.013], [-2.007, 2.838, 4.013], [-18.06, 2.838, 4.013], [-14.047, 2.838, 4.013], [-10.033, 2.838, 4.013], [-6.02, 2.838, 4.013], [-2.007, 1.419, 6.02], [-18.06, 1.419, 6.02], [-14.047, 1.419, 6.02], [-10.033, 1.419, 6.02], [-6.02, 1.419, 6.02], [0.0, 0.0, 6.02], [-16.053, 0.0, 6.02], [-12.04, 0.0, 6.02], [-8.027, 0.0, 6.02], [-4.013, 0.0, 6.02], [-12.045, 4.247, 8.001], [0.015, 4.242, 8.001], [-16.046, 4.297, 8.026], [-10.019, 2.852, 8.001], [-2.011, 2.848, 8.001], [-8.007, 4.232, 8.022], [-4.018, 4.234, 8.028], [-6.01, 2.799, 8.024], [-14.054, 2.86, 8.029], [-18.041, 2.861, 8.026], [-16.034, 0.118, 9.984], [-5.994, 1.301, 9.978], [-12.04, 0.046, 9.947], [-2.006, 1.375, 9.948], [-10.006, 1.378, 9.945], [-20.04, 0.041, 9.944], [-8.031, 5.591, 10.07], [-18.07, 1.508, 10.081], [-14.009, 1.521, 10.091], [-3.971, 5.572, 10.091], [-16.033, 4.384, 11.968], [-5.992, 2.709, 11.961], [-1.895, 2.699, 12.007], [-11.932, 4.395, 12.003], [-10.116, 2.699, 12.006], [-0.083, 4.399, 12.007], [-13.994, 2.984, 12.147], [-3.955, 4.109, 12.149], [-8.034, 4.109, 12.102], [-18.077, 2.985, 12.124], [-11.051, 0.708, 13.796], [-1.016, 0.702, 13.802], [-16.057, 0.357, 14.115], [-6.019, 1.074, 14.109], [-3.516, 5.253, 14.441], [-13.552, 1.84, 14.44], [-8.471, 5.292, 14.361], [-18.56, 4.659, 14.596], [-18.524, 1.805, 14.394], [-8.519, 2.442, 14.556], [-13.604, 4.699, 14.76], [-3.58, 2.398, 14.788], [-16.099, 3.142, 14.964], [-6.058, 3.978, 15.024], [-1.056, 3.53, 14.936], [-11.09, 3.549, 14.889], [-17.158, 4.915, 17.081], [-7.124, 2.134, 17.044], [-9.706, 0.74, 16.596], [-19.762, 0.644, 16.636], [-4.673, 0.668, 16.845], [-12.172, 2.102, 17.087], [-14.68, 0.698, 16.858], [-2.17, 4.961, 17.11], [-2.142, 2.104, 17.28], [-14.617, 3.499, 17.425], [-19.639, 3.464, 17.385], [-12.139, 4.96, 17.255], [-9.583, 3.602, 17.301], [-4.6, 3.547, 17.511], [-7.218, 5.017, 17.452], [-17.251, 2.035, 17.343], [-8.619, 5.132, 20.216], [-13.626, 4.952, 19.836], [-18.663, 4.94, 19.762], [-3.606, 5.003, 19.994], [-6.156, 3.666, 20.163], [-11.112, 3.564, 19.898], [-16.179, 3.481, 20.026], [-1.122, 3.54, 20.025], [-8.579, 2.253, 19.732], [-13.589, 2.105, 19.908], [-18.665, 2.097, 20.016], [-3.607, 2.156, 19.993], [-6.144, 0.816, 19.632], [-11.092, 0.733, 19.505], [-16.183, 0.653, 19.623], [-1.132, 0.691, 19.54], [-7.103, 2.036, 22.498], [-12.039, 2.065, 22.484], [-17.079, 2.102, 22.589], [-2.032, 2.099, 22.534], [-9.574, 0.559, 23.042], [-14.515, 0.688, 22.38], [-19.561, 0.685, 22.42], [-4.523, 0.686, 22.538], [-7.088, 4.918, 22.714], [-12.026, 4.937, 22.325], [-17.073, 4.969, 22.4], [-2.03, 4.965, 22.538], [-9.551, 3.42, 22.384], [-14.544, 3.517, 22.456], [-19.586, 3.525, 22.54], [-4.541, 3.521, 22.576], [-8.646, 4.939, 25.567], [-13.583, 5.009, 24.846], [-18.624, 5.05, 24.942], [-3.606, 4.952, 25.1], [-6.171, 3.479, 25.046], [-11.103, 3.559, 24.896], [-16.138, 3.65, 24.98], [-1.098, 3.574, 25.074], [-8.671, 2.128, 25.205], [-13.575, 2.168, 25.106], [-18.624, 2.198, 25.247], [-3.607, 2.107, 25.127], [-6.183, 0.65, 25.369], [-11.211, 0.668, 25.65], [-16.112, 0.815, 25.266], [-1.106, 0.745, 25.386]]}}], "notes_on_the_results": {"notes": ["at hole barriers under 0.02 eV the Fermi level is inside r²SCAN's own valence band, whose holes may hold the barrier up"]}, "run_times": ["structure search with the learned potential PET-MAD, 3 runs (194 to 241 atoms): 629 to 1,319 s each on 16 vCPUs (AMD EPYC, Intel Xeon).", "r²SCAN relaxation in our DFT code, 3 runs (194 to 241 atoms): 277 to 946 s each on 60 vCPUs (Intel Xeon).", "r²SCAN single point in our DFT code (194 atoms): 990 s on 60 vCPUs (AMD EPYC).", "r²SCAN single point in our DFT code, 2 runs (231 to 241 atoms): 337 to 528 s each on 60 vCPUs (Intel Xeon)."]}